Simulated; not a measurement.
{"formula": "V3(PO4)2", "space_group": "P2_1/c", "property": "effective masses", "method": {"name": "r²SCAN+U without spin–orbit coupling or phonons, as the bare bands' conductivity masses, averaged over each edge's carriers at 300 K", "program": "The DFT code and BoltzTraP2 26.3.1"}, "notes": ["A carrier's mass is the harmonic mean over directions.", "The distance to the next band is the least at one k-point, among the states within 0.1 eV of the edge.", "The moments are held in their order, which a real crystal may have lost at 300 K. Another order, even of nearly the same energy, can halve or double a heavy mass.", "Values are capped at 50 mₑ. A heavier mass is only rough, and the interpolation's noise can make it far too light.", "These masses can depend strongly on the U, and with the same U two codes differed by a quarter in one of our tests. Real carriers in such a crystal may hop as small polarons, which are left out.", "The remaining notes are on the crystal's structure and ground state.", "In our tests on oxides, the gap in r²SCAN with a U missed measured ones by 0.5 eV on average, and was about as often too wide as too narrow.", "r²SCAN+U can choose the wrong magnetic order, or give one to a crystal that really has none."], "caution": "Some of these results are doubtful; see the notes after them.", "structure": {"cell": {"a": 5.327, "b": 8.265, "c": 9.184, "beta": 124.16}, "sites": [["V", "2a", 0, 0, 0], ["V", "4e", 0.0019, 0.1433, 0.6118], ["P", "4e", 0.348, 0.6994, 0.3092], ["O", "4e", 0.2018, 0.5831, 0.1515], ["O", "4e", 0.2069, 0.629, 0.7484], ["O", "4e", 0.2652, 0.6469, 0.4389], ["O", "4e", 0.3085, 0.2036, 0.1012]], "relaxed_in": "r²SCAN+U (U = 1 eV on V)", "starting_structure": "a calculated one from the Materials Project"}, "values": {"electron_mass_mₑ": 0.83, "electron_masses_by_direction_mₑ": {"at 5° from the normal to the ab plane": 0.69, "at 5° from a": 0.88, "along b": 0.98}, "electron_density_of_states_mass_mₑ": 0.76, "effective_density_of_conduction_states_at_300_K_per_cm3": 1.7e+19, "distance_to_the_next_conduction_band_of_its_spin_eV": 0.1, "hole_mass_mₑ": 21, "hole_masses_by_direction_mₑ": {"at 26° from [101]": 10, "at 9° from [10−1]": 23, "along b": "over 50"}, "hole_density_of_states_mass_mₑ": 13, "effective_density_of_valence_states_at_300_K_per_cm3": 1.2e+21, "distance_to_the_next_valence_band_of_its_spin_eV": 0.0}, "ground_state": {"method": "r²SCAN+U", "program": "dft", "energy_above_hull_meV_per_atom": 81, "magnetic_order": "antiferromagnetic"}, "notes_on_the_results": {"notes": ["Holes: 10.3 mₑ at 26° from [101], 23.0 at 9° from [10−1] and 580 along b, with a harmonic mean of 21.0. Their density-of-states mass, with all bands and valleys, is 12.8 mₑ. At the edge's own wavevector, the next band of its spin lies 0.11 eV lower. Among the states within 0.1 eV of the edge, that vertical distance falls to zero.", "The magnetic cell is twice as large as the crystal's primitive cell. That folds the bands, so the next band can be the same one, brought from another wavevector.", "The remaining notes are on the crystal's structure and ground state.", "Another structure of this formula, one from the Materials Project in space group P2_1/c too but with its atoms arranged differently, lies 57 meV per atom below the crystal."], "on_the_method": {"known_error": "We have no test on magnets or on bands as narrow as its holes', whose masses depend strongly on the functional and the U, and whose real carriers often hop as small polarons."}}, "run_times": {"this_property": ["r²SCAN+U single point with band energies, 6 runs (52 atoms, 60 k-points, spin-polarised): from 81 s (bands at 1 k-point) to 13 min (bands at 320 k-points) on 16 vCPUs (AMD EPYC), summing to 37 min.", "BoltzTraP2, band interpolation and Boltzmann transport (52 atoms, 34 bands, 243 irreducible k-points): 8 s on 4 vCPUs (AMD EPYC).", "Together these used 9.8 vCPU-hours."]}}